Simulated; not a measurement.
{"formula": "Mn5V(PO4)6", "space_group": "P1", "property": "relaxed structure and formation energy", "method": {"name": "r²SCAN+U (U = 1.7 eV on Mn and 1 eV on V)", "program": "dft", "known_error": "On oxides and halides with a U in our tests, it missed measured formation enthalpies by 0.03 eV per atom and volumes by 1% on average. Its competing phases and elements may have used any of our builds. Put on one zero, their energies agreed within 0.13 meV per atom in nine of ten, but about one magnetic run in fifty ended in another state."}, "notes": ["A learned potential took the relaxation's first steps, and DFT finished it. No distortion of lower symmetry was looked for, except any that an order of spins or orbitals brings, so the crystal may be unstable against one.", "The hull is built from a list of measured and predicted phases of these elements, in the same method. Most of those were relaxed by a learned potential and then loosely by DFT, which in a few left the potential's cell as it was.", "The energies of the metals with a U, and of O₂, F₂ and Cl₂, each have a shift that is fitted to measured formation enthalpies.", "A label such as Mn1 counts that element's sites, in the structure's order.", "The formation energy is relative to Mn's fitted energy, V's fitted energy, black P (measured enthalpies usually start from red P or else from white P, which lies higher) and O₂'s fitted energy.", "In our tests on oxides, the gap in r²SCAN with a U missed measured ones by 0.5 eV on average, and was about as often too wide as too narrow.", "r²SCAN+U can choose the wrong magnetic order, or give one to a crystal that really has none.", "With a U, an order of the d orbitals can distort a crystal far more than it really does."], "caution": "Some of these results are doubtful; see the notes after them.", "structure": {"cell": {"a": 8.344, "b": 8.432, "c": 8.528, "alpha": 60.42, "beta": 61.22, "gamma": 89.98}, "sites": [["Mn", "1a", 0, 0, 0], ["Mn", "1a", 0.0672, 0.3502, 0.2964], ["Mn", "1a", 0.499, 0.4976, 0.007], ["Mn", "1a", 0.5671, 0.8534, 0.2906], ["Mn", "1a", 0.6382, 0.2082, 0.5865], ["V", "1a", 0.1356, 0.7133, 0.58], ["P", "1a", 0.3169, 0.8088, 0.0894], ["P", "1a", 0.3201, 0.3941, 0.7932], ["P", "1a", 0.3241, 0.1108, 0.4925], ["P", "1a", 0.8039, 0.8875, 0.515], ["P", "1a", 0.8161, 0.3139, 0.7968], ["P", "1a", 0.8294, 0.6107, 0.0716], ["O", "1a", 0.0038, 0.6839, 0.8446], ["O", "1a", 0.131, 0.8409, 0.1078], ["O", "1a", 0.1379, 0.2308, 0.9246], ["O", "1a", 0.1414, 0.0678, 0.6919], ["O", "1a", 0.3082, 0.6114, 0.1139], ["O", "1a", 0.3138, 0.4157, 0.9671], ["O", "1a", 0.3167, 0.7757, 0.2864], ["O", "1a", 0.3184, 0.2772, 0.3], ["O", "1a", 0.3214, 0.5897, 0.6274], ["O", "1a", 0.3301, 0.9416, 0.4635], ["O", "1a", 0.4981, 0.9658, 0.891], ["O", "1a", 0.5032, 0.3656, 0.6585], ["O", "1a", 0.5087, 0.1601, 0.4757], ["O", "1a", 0.6319, 0.3514, 0.9176], ["O", "1a", 0.6317, 0.7289, 0.7382], ["O", "1a", 0.6396, 0.5404, 0.1043], ["O", "1a", 0.7768, 0.9009, 0.3459], ["O", "1a", 0.8049, 0.1201, 0.9724], ["O", "1a", 0.8085, 0.7777, 0.102], ["O", "1a", 0.8267, 0.083, 0.4896], ["O", "1a", 0.8318, 0.3031, 0.6147], ["O", "1a", 0.8608, 0.4529, 0.235], ["O", "1a", 0.9958, 0.8506, 0.4787], ["O", "1a", 0.9972, 0.4723, 0.6831]], "relaxed_in": "r²SCAN+U (U = 1.7 eV on Mn and 1 eV on V)", "before_relaxation": {"source": "a calculated one from the Materials Project", "space_group": "R3", "cell": {"a": 8.612, "c": 21.187}, "sites": [["Mn", "3a", 0, 0, 0], ["Mn", "3a", 0, 0, 0.143], ["Mn", "3a", 0, 0, 0.287], ["Mn", "3a", 0, 0, 0.4997], ["Mn", "3a", 0, 0, 0.6436], ["V", "3a", 0, 0, 0.7874], ["P", "9b", 0.0418, 0.3746, 0.5608], ["P", "9b", 0.043, 0.6675, 0.0603], ["O", "9b", 0.0073, 0.8052, 0.3323], ["O", "9b", 0.0191, 0.8349, 0.0658], ["O", "9b", 0.0209, 0.1841, 0.5652], ["O", "9b", 0.1378, 0.4643, 0.622], ["O", "9b", 0.1401, 0.6739, 0.1216], ["O", "9b", 0.1433, 0.4745, 0.5004], ["O", "9b", 0.1694, 0.6853, 0.3907], ["O", "9b", 0.1707, 0.4793, 0.8871]]}}, "values": {"formation_energy_eV_per_atom": -2.346, "energy_above_hull_meV_per_atom": 41, "band_gap_eV": 0.87, "gap_is_direct": false, "least_direct_gap_eV": 0.96, "density_g_per_cm3": 3.42, "volume_Å3_per_atom": 12.07, "magnetic_order": "ferrimagnetic", "kind_of_order_is_decided_in_this_method": true, "net_moment_μB_per_formula_unit": 2.0, "dimensions_of_bonding": 3, "is_polar": true, "nearest_neighbours_Å": {"P–O": 1.49, "Mn–O": 1.85, "V–O": 1.85}, "neighbours": {"Mn1": "6 O at 1.89 to 2.27 Å [MnO₆ octahedron, uneven bonds, angles 77 to 101°]", "Mn2 and Mn4": "6 O at 2.10 to 2.33 Å", "Mn3": "6 O at 1.85 to 1.94 Å [MnO₆ octahedron, angles 80 to 97°]", "Mn5": "6 O (5 at 1.88 to 2.03 and 1 at 2.29 Å) [MnO₆ octahedron, uneven bonds, angles 78 to 101°]", "V": "6 O at 1.85 to 1.97 Å [VO₆ octahedron, angles 81 to 97°]", "P1, P2, P3, P4, P5 and P6": "4 O at 1.49 to 1.57 Å", "O1, O23 and O24": "1 P at 1.52 to 1.54 Å and 1 V at 1.85 to 1.87 Å (P–O–V 151 to 156°)", "O2, O3, O4, O11, O12, O13, O14, O15 and O16": "1 P at 1.49 to 1.53 Å and 1 Mn at 1.85 to 2.04 Å (P–O–Mn 150 to 158°)", "O5, O6, O8, O18, O19, O20 and O21": "1 P at 1.54 to 1.57 Å and 2 Mn (1 at 1.93 to 1.97 and 1 at 2.19 to 2.31 Å)", "O7, O9 and O10": "1 P at 1.55 to 1.56 Å, 1 V at 1.96 to 1.97 Å (P–O–V 135 to 140°) and 1 Mn at 2.21 to 2.33 Å", "O17 and O22": "1 P at 1.52 Å and 2 Mn at 2.10 to 2.29 Å"}, "shortest_distances_of_other_pairs_Å": {"Mn–Mn": 2.99, "Mn–V": 3.0}, "lowest_mixture_of_other_formulas": [{"formula": "MnPO4", "space_group": "P2_1/c", "share_of_atoms": 0.5, "formation_energy_eV_per_atom": -2.34, "structure_is_by_analogy": true}, {"formula": "Mn2P2O7", "space_group": "C2/m", "share_of_atoms": 0.306, "formation_energy_eV_per_atom": -2.459}, {"formula": "VO(PO4)", "space_group": "P4/n", "share_of_atoms": 0.194, "formation_energy_eV_per_atom": -2.397, "structure_is_from": "the Materials Project"}], "energy_above_that_mixture_meV_per_atom": 41}, "notes_on_the_results": {"notes": ["The crystal's relaxation began in space group R3 with 36 atoms in the primitive cell, and didn't keep that symmetry.", "Through their 6 O, Mn1, Mn3 and Mn5 each share a face with 1 Mn, and corners with 6 P. Through its 6 O, Mn2 shares faces with 2 Mn, and corners with 6 P. Through its 6 O, Mn4 shares faces with 1 Mn and 1 V, and corners with 6 P. Through its 6 O, V shares a face with 1 Mn, and corners with 6 P. Through its 4 O, each P shares corners with 5 Mn and 1 V.", "No other structure of this formula was found to lie lower.", "Occupations of the d shells' natural orbitals, out of 1 for each spin, with U = 1.7 eV on Mn and 1 eV on V: Mn3, majority 0.99 × 3, 0.49, 0.46 and minority 0.28 × 2, 0.14 × 2, 0.12; Mn2, majority 1.00 × 2, 0.99 × 2, 0.98 and minority 0.08, 0.06, 0.02 × 3; Mn5, majority 0.99 × 3, 0.98, 0.39 and minority 0.22, 0.14, 0.09, 0.07, 0.06; Mn1, majority 0.99 × 3, 0.97, 0.39 and minority 0.22, 0.14, 0.09, 0.07, 0.06. Other sites are left out.", "The electrons with a U may settle in several states, and this is the lowest that a search found in this cell. The orbitals with a U have less symmetry than the starting structure, and the atoms were free to follow.", "The band gap runs from the top of the valence bands at a point near k = (0.07, 0.1, −0.23) in the minority spin to the bottom of the conduction bands at the zone-boundary point k = (0, 0, 0.5) in the other. At their nearest, the two edges' k-points lie 0.21 Å⁻¹ apart. The least direct gap within one spin lies at a point near k = (0.01, 0, 0.33). Here k is in the reciprocal axes of the conventional cell."]}, "run_times": {"relaxation_and_ground_state": ["The learned potential PET-OMat, first guess at the structure, which DFT may not use (36 atoms): 20 s on 4 vCPUs (AMD EPYC).", "r²SCAN+U single point (36 atoms, 3×3×3 k-mesh, spin-polarised): 39 s on 16 vCPUs (AMD EPYC).", "r²SCAN+U search for the lowest filling of the orbitals, 3 runs (36 atoms, spin-polarised, light settings): from 60 s (8 k-points) to 22 min (9 k-points) on 4 vCPUs (AMD EPYC), summing to 31 min.", "r²SCAN+U single point, 101 runs (spin-polarised): from 24 s (36 atoms, 3×3×3 k-mesh, light settings) to 3.9 min (36 atoms, 192 k-points) on 16 vCPUs (AMD EPYC), summing to 91 min.", "r²SCAN+U relaxation, 6 runs (spin-polarised): from 62 s (72 atoms, 12 k-points, 8 steps) to 8.1 min (36 atoms, 98 k-points, 16 steps) on 16 vCPUs (AMD EPYC), summing to 19 min.", "r²SCAN+U single point with band energies, 2 runs (36 atoms, 5×5×5 k-mesh, spin-polarised): 2.2 min (bands at 59 k-points) and 4.7 min (bands at 231 k-points) on 16 vCPUs (AMD EPYC).", "Together these used 33 vCPU-hours."]}}